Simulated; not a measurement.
{"material": "amorphous SiO₂/largely crystalline HfO₂ with an oxide layer of Nb, at 3.6×10¹⁴ cations/cm²", "family": "thinner and thicker dipole layers between amorphous silica and largely crystalline hafnia", "design": {"dopant": "Nb", "codopant": null, "share": 50, "cations": 4}, "added_cations_1e14_per_cm2": {"Nb": 3.63}, "method": "Learned potentials made this structure. NEP89 quenched the two films, and PET-MAD relaxed them, and then, with every mass set to 25 u, melted the middle of the stack at 5000 K, held it at 3200 K for 4.5 ps, cooled it to 1400 K in 9 ps and then to 100 K, and relaxed it. r²SCAN at 500 eV (PAW, Γ point, dipole correction) then relaxed it for up to 12 steps, towards 0.12 eV/Å. Atoms tagged 0 stayed where the potentials put them, and those tagged 2 moved as one body. The undoped stacks' and crystalline oxides' values were calculated beforehand in the DFT code, with the same PAW files. A threshold shift is the vacuum step of a blank, which is the same stack with a layer of HfO₂, less this stack's. The blank's layer has as many cations as this one. What HSE06 adds to the blank is taken from a blank with eight. No cell was tested for whether bonds still join the silica to the hafnia.", "check_against_measurements": "At this dose the method failed its check. With La, Al and Y, mean shifts from the blank were 0.165 V off, where predicting no shift gives 0.166, though the three came out in the measured order. From the stack with no layer, which wasn't the check's zero, they were 0.05 V off. The measured values were interpolated or scaled from other doses, and the other elements and quantities are unchecked at this one. No measured shift was compared for Nb.", "limits": "There is no silicon channel, gate metal or fixed charge, and the layer was put at the interface by hand. The potentials have no explicit long-range electrostatics. PET-MAD's energies favour large dipoles more than r²SCAN's do, so it probably exaggerates differences between layers. The slab's free faces can set its gap. The melt's height is fixed by an assumed volume for each oxide, which the added thickness mostly repeats.", "note": "This is one small glass. Its step scatters from glass to glass by 0.6 to 1.2 V, depending on the layer, so only the mean of many is a prediction. A state's shares are as the DFT code divides it among the atoms, and another division would give other shares.", "zero_of_the_shifts": "The blank only adds HfO₂ to HfO₂, which should shift nothing, yet its vacuum step lies 0.21 ± 0.05 V from that of the stack with no layer, for an unknown cause. So the zero of these shifts is unsure by about that much, and those from the blank were mostly more negative than the measured ones.", "threshold_shift_of_all_cells_V": {"mean": -0.245, "standard_error": 0.067, "cells": 128, "mean_from_the_stack_with_no_layer": -0.032}, "r2SCAN": {"vacuum_step_hafnia_less_silica_eV": 0.128, "slab_gap_eV": 3.095, "highest_filled_state_shares": {"O": 0.95, "Si": 0.0, "Hf": 0.05, "Nb": 0.0}, "lowest_empty_state_shares": {"O": 0.31, "Si": 0.02, "Hf": 0.02, "Nb": 0.64}, "threshold_shift_V": -1.795, "largest_force_left_eV_per_angstrom": 0.119, "dopants": {"Nb": {"effective_coordination_number": 4.48, "oxygen_bond_angstrom": 1.897, "share_of_its_oxygens_on_Si": 0.44, "share_of_its_oxygens_on_Hf": 0.5}}, "Si_O_Si_bridges": 42, "oxygens_on_one_Si": 11, "O_O_bonds": 0}, "structure_from_the_learned_potentials": {"cell_angstrom": [10.5, 10.5, 28.0], "elements": "O O O Si O O Si O O Si Si Si O O Si Si O Si O Si O Si Si Si O O Si O Si O O O Si Si O O Si O O Si O O Si O O O O O O O O O O Si O Si Si O O Si O O O O O O O O Si O O O O O O O Hf Hf Hf Hf Hf Hf O Hf O Hf O O O O Hf O Hf O O O Hf O O Hf O O O O O O Hf Hf O O O O Hf Hf O O O O O O O O O O Hf O O O O O Hf Hf Hf Hf O Hf O Hf O O O O O Hf Nb O Nb O O O O O O O Nb O O Nb", "tags": "10010000100000111011110111110010001010000100001011110011000110000111010121122221211111121222112222112211111121212121211121222121221122221212122111111111111111", "positions_angstrom": [[1.265, 0.248, 12.784], [1.394, 6.51, 7.415], [8.62, 4.161, 5.157], [0.546, 5.958, 10.851], [8.257, 10.079, 8.697], [5.277, 7.773, 5.629], [3.845, 8.242, 6.197], [9.301, 0.424, 6.596], [5.027, 8.354, 10.15], [4.896, 7.31, 8.908], [1.675, 0.043, 8.783], [8.517, 4.153, 8.285], [9.757, 8.275, 7.329], [2.667, 0.768, 7.746], [7.634, 0.765, 9.632], [4.35, 2.648, 11.624], [2.962, 6.862, 15.856], [6.628, 7.547, 6.483], [4.397, 5.898, 9.542], [2.598, 0.254, 11.876], [3.146, 1.759, 12.243], [6.903, 6.754, 13.21], [4.367, 3.67, 6.2], [4.523, 8.218, 11.719], [7.779, 0.534, 11.153], [9.95, 4.767, 10.89], [8.349, 4.742, 11.188], [0.486, 6.369, 12.439], [2.022, 5.938, 6.032], [6.277, 7.185, 8.05], [7.966, 7.726, 14.008], [3.202, 4.806, 6.066], [3.911, 0.792, 6.735], [8.727, 9.536, 7.247], [4.263, 2.288, 10.029], [3.847, 7.892, 7.801], [0.351, 5.407, 13.791], [3.892, 2.138, 5.777], [4.679, 3.568, 7.789], [0.535, 7.675, 8.135], [0.061, 2.708, 6.326], [9.407, 1.46, 13.057], [7.195, 4.681, 5.828], [7.486, 8.92, 6.415], [1.434, 8.998, 8.379], [0.747, 5.16, 5.315], [4.68, 10.422, 17.414], [3.81, 9.864, 5.955], [0.191, 7.059, 9.658], [6.694, 2.005, 9.266], [5.806, 7.83, 12.63], [7.941, 3.341, 11.847], [7.202, 4.192, 7.366], [10.064, 4.243, 5.977], [7.687, 6.01, 11.959], [3.524, 5.56, 10.894], [5.148, 2.332, 8.718], [7.341, 6.294, 5.766], [0.371, 0.977, 8.582], [0.17, 0.794, 13.823], [2.156, 0.135, 10.312], [2.702, 7.331, 5.443], [9.688, 4.899, 7.428], [8.979, 2.593, 8.402], [5.714, 4.137, 5.35], [6.349, 5.682, 14.262], [1.984, 5.299, 10.486], [7.883, 4.768, 9.623], [9.943, 1.676, 7.45], [0.05, 4.12, 16.74], [5.21, 1.019, 7.731], [3.756, 9.611, 12.09], [10.024, 0.905, 22.843], [5.69, 2.088, 12.325], [2.542, 4.114, 16.717], [1.274, 3.298, 20.827], [3.027, 4.715, 21.308], [1.274, 2.053, 22.414], [8.28, 7.297, 22.418], [6.529, 0.849, 17.494], [6.526, 4.716, 21.307], [8.13, 3.421, 18.674], [6.554, 1.979, 19.111], [8.346, 8.598, 18.458], [10.106, 9.965, 14.644], [9.643, 6.028, 17.012], [0.89, 6.675, 17.797], [8.286, 8.547, 20.835], [2.84, 9.885, 19.184], [1.276, 5.826, 21.027], [10.027, 9.962, 21.32], [1.278, 8.547, 20.834], [1.348, 3.486, 18.458], [10.035, 9.411, 19.107], [10.03, 8.594, 22.797], [3.026, 8.596, 22.791], [8.276, 2.05, 22.413], [3.024, 3.348, 22.783], [1.663, 4.451, 13.893], [9.335, 3.082, 15.566], [10.025, 3.346, 22.788], [4.775, 0.577, 21.024], [1.66, 9.316, 16.936], [2.1, 8.627, 14.017], [6.606, 9.631, 19.116], [3.107, 7.426, 19.001], [1.335, 8.383, 18.767], [3.594, 6.089, 17.568], [4.777, 5.83, 21.019], [8.006, 4.533, 16.664], [6.523, 3.347, 22.778], [3.124, 4.661, 19.13], [3.024, 9.964, 21.317], [4.682, 8.832, 18.711], [3.03, 6.153, 22.836], [6.574, 4.526, 19.226], [8.278, 0.574, 21.028], [9.979, 4.257, 19.155], [5.637, 2.468, 16.774], [0.931, 1.691, 17.904], [3.025, 0.907, 22.839], [9.552, 4.485, 14.069], [1.273, 0.575, 21.03], [4.773, 3.304, 20.824], [6.525, 9.965, 21.316], [5.175, 7.389, 17.568], [6.527, 6.154, 22.835], [7.416, 2.782, 14.546], [8.281, 3.298, 20.826], [8.278, 5.827, 21.024], [6.108, 4.163, 15.547], [4.915, 3.338, 18.638], [4.774, 2.053, 22.408], [4.779, 7.3, 22.414], [10.026, 6.152, 22.84], [10.027, 4.713, 21.312], [3.291, 2.173, 18.624], [1.277, 7.298, 22.419], [8.392, 1.985, 17.18], [6.528, 8.596, 22.788], [8.521, 6.685, 18.501], [4.777, 8.552, 20.832], [6.523, 0.907, 22.837], [2.631, 0.689, 17.465], [1.536, 7.962, 15.475], [3.547, 6.912, 11.792], [8.385, 9.238, 15.042], [0.507, 1.996, 14.872], [0.249, 6.491, 15.038], [2.919, 1.477, 15.646], [7.564, 9.731, 16.731], [4.144, 4.262, 11.657], [4.34, 3.67, 14.583], [5.069, 4.811, 17.147], [7.524, 1.78, 12.887], [7.446, 0.048, 14.08], [9.3, 8.051, 16.503], [2.642, 3.249, 15.089]]}, "structure_after_r2SCAN": {"cell_angstrom": [10.5, 10.5, 28.0], "elements": "O O O Si O O Si O O Si Si Si O O Si Si O Si O Si O Si Si Si O O Si O Si O O O Si Si O O Si O O Si O O Si O O O O O O O O O O Si O Si Si O O Si O O O O O O O O Si O O O O O O O Hf Hf Hf Hf Hf Hf O Hf O Hf O O O O Hf O Hf O O O Hf O O Hf O O O O O O Hf Hf O O O O Hf Hf O O O O O O O O O O Hf O O O O O Hf Hf Hf Hf O Hf O Hf O O O O O Hf Nb O Nb O O O O O O O Nb O O Nb", "tags": "10010000100000111011110111110010001010000100001011110011000110000111010121122221211111121222112222112211111121212121211121222121221122221212122111111111111111", "positions_angstrom": [[1.263, 0.428, 12.603], [1.394, 6.51, 7.415], [8.62, 4.161, 5.157], [0.6, 6.021, 10.797], [8.257, 10.079, 8.697], [5.277, 7.773, 5.629], [3.845, 8.242, 6.197], [9.301, 0.424, 6.596], [5.007, 8.414, 10.092], [4.896, 7.31, 8.908], [1.675, 0.043, 8.783], [8.517, 4.153, 8.285], [9.757, 8.275, 7.329], [2.667, 0.768, 7.746], [7.742, 0.859, 9.597], [4.425, 2.685, 11.597], [3.095, 7.215, 15.561], [6.628, 7.547, 6.483], [4.453, 5.907, 9.556], [2.668, 0.323, 11.828], [3.226, 1.814, 12.236], [7.134, 7.023, 13.044], [4.367, 3.67, 6.2], [4.611, 8.309, 11.688], [8.065, 0.734, 11.101], [10.052, 4.793, 10.848], [8.448, 4.873, 11.146], [0.528, 6.571, 12.317], [2.022, 5.938, 6.032], [6.277, 7.185, 8.05], [8.231, 7.989, 13.79], [3.202, 4.806, 6.066], [3.911, 0.792, 6.735], [8.727, 9.536, 7.247], [4.26, 2.3, 10.016], [3.847, 7.892, 7.801], [0.496, 5.584, 13.638], [3.892, 2.138, 5.777], [4.679, 3.568, 7.789], [0.535, 7.675, 8.135], [0.061, 2.708, 6.326], [9.54, 1.858, 13.101], [7.195, 4.681, 5.828], [7.486, 8.92, 6.415], [1.434, 8.998, 8.379], [0.747, 5.16, 5.315], [4.94, 10.736, 17.137], [3.81, 9.864, 5.955], [0.174, 7.082, 9.618], [6.694, 2.021, 9.258], [5.988, 8.062, 12.498], [7.922, 3.522, 11.79], [7.202, 4.192, 7.366], [10.064, 4.243, 5.977], [7.871, 6.242, 11.802], [3.599, 5.614, 10.928], [5.148, 2.332, 8.718], [7.341, 6.294, 5.766], [0.371, 0.977, 8.582], [0.34, 1.115, 13.703], [2.248, 0.148, 10.267], [2.702, 7.331, 5.443], [9.688, 4.899, 7.428], [8.979, 2.593, 8.402], [5.714, 4.137, 5.35], [6.574, 5.974, 14.099], [2.065, 5.412, 10.472], [7.957, 4.862, 9.586], [9.943, 1.676, 7.45], [0.272, 4.293, 16.486], [5.21, 1.019, 7.731], [3.813, 9.679, 12.08], [10.307, 1.287, 22.552], [5.772, 2.102, 12.248], [2.756, 4.438, 16.446], [1.558, 3.68, 20.536], [3.31, 5.097, 21.017], [1.558, 2.434, 22.124], [8.564, 7.679, 22.127], [6.784, 1.154, 17.259], [6.81, 5.098, 21.016], [8.365, 3.704, 18.409], [6.804, 2.29, 18.872], [8.626, 8.946, 18.27], [10.26, 10.378, 14.61], [9.934, 6.202, 16.898], [1.191, 6.966, 17.572], [8.569, 8.928, 20.544], [3.118, 10.222, 18.901], [1.559, 6.208, 20.736], [10.31, 10.343, 21.03], [1.561, 8.929, 20.544], [1.623, 3.768, 18.189], [10.334, 9.762, 18.838], [10.314, 8.976, 22.506], [3.309, 8.977, 22.5], [8.559, 2.432, 22.122], [3.307, 3.73, 22.492], [1.844, 4.683, 13.633], [9.535, 3.283, 15.307], [10.308, 3.728, 22.497], [5.058, 0.959, 20.733], [1.918, 9.632, 16.671], [1.829, 8.731, 13.717], [6.868, 9.982, 18.852], [3.384, 7.763, 18.739], [1.616, 8.723, 18.504], [3.786, 6.445, 17.267], [5.061, 6.212, 20.729], [8.264, 4.77, 16.435], [6.807, 3.729, 22.488], [3.381, 5.006, 18.849], [3.307, 10.346, 21.026], [4.949, 9.146, 18.414], [3.314, 6.535, 22.545], [6.853, 4.852, 18.927], [8.561, 0.955, 20.738], [10.218, 4.71, 18.82], [5.863, 2.788, 16.584], [1.182, 1.971, 17.673], [3.309, 1.289, 22.548], [9.688, 4.664, 13.825], [1.557, 0.957, 20.739], [5.056, 3.685, 20.533], [6.809, 10.346, 21.025], [5.369, 7.736, 17.211], [6.811, 6.535, 22.544], [7.523, 2.993, 14.424], [8.565, 3.68, 20.536], [8.562, 6.208, 20.733], [6.302, 4.457, 15.35], [5.143, 3.688, 18.385], [5.058, 2.435, 22.118], [5.062, 7.681, 22.123], [10.31, 6.533, 22.549], [10.311, 5.095, 21.021], [3.522, 2.516, 18.343], [1.561, 7.68, 22.128], [8.628, 2.207, 16.929], [6.812, 8.977, 22.497], [8.694, 7.048, 18.197], [5.06, 8.934, 20.541], [6.807, 1.288, 22.546], [2.89, 0.993, 17.195], [1.552, 8.199, 15.308], [3.714, 6.952, 11.838], [8.648, 9.447, 14.906], [0.852, 2.312, 14.67], [0.398, 6.578, 14.94], [3.222, 1.758, 15.388], [7.79, 9.929, 16.536], [4.214, 4.29, 11.624], [4.557, 3.954, 14.351], [5.269, 5.153, 16.896], [7.608, 1.923, 12.838], [7.629, 0.259, 13.944], [9.74, 8.356, 16.243], [2.854, 3.516, 14.851]]}, "run_times": ["melt and quench of 2 cells with the learned potential PET-MAD, 64 runs (158 atoms): 1,985 to 5,702 s each on 4 vCPUs (AMD EPYC, Intel Xeon).", "r²SCAN relaxation, 128 runs (158 atoms): 85 to 743 s each on 16 vCPUs (AMD EPYC, Intel Xeon).", "HSE06 single point, 4 runs (158 atoms): 402 to 542 s each on 16 vCPUs (AMD EPYC)."]}